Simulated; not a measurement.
{"formula": "MgInAlS4", "space_group": "I-4", "property": "piezoelectric response", "method": {"name": "r²SCAN, from the Berry phases and stresses of strained cells, the Born charges and the vibrations at Γ, at 0 K", "program": "dft", "known_error": "In our tests of r²SCAN on three crystals like wurtzite, d₃₃ was 2 to 20% from the measured one, and a soft crystal's coefficients, or those whose electrons' and atoms' parts largely cancel, can be much further off."}, "notes": ["The coefficients are the independent ones of one domain, in Voigt's notation, with x along a and y in the plane of a and b. e is for a held strain, and d for a free crystal. Both change sign in the inverted crystal.", "The remaining notes are on the crystal's structure and ground state.", "The gap in r²SCAN is typically 20 to 30% too narrow, by our tests."], "values": {"largest_longitudinal_e_C_per_m2": 0.31, "largest_longitudinal_d_pC_per_N": 5.4, "largest_shear_d_pC_per_N": 11.4, "size_of_hydrostatic_d_pC_per_N": 0.0, "largest_longitudinal_g_mV_m_per_N": 79.3, "largest_thickness_coupling_k2_percent": 1.8, "largest_shear_thickness_coupling_k2_percent": 3.9, "largest_clamped_film_e31f_C_per_m2": 0.29, "largest_harvesting_figure_GPa": 1.2, "e_C_per_m2": {"e14": 0.25, "e15": 0.01, "e31": 0.01, "e36": 0.29}, "d_pC_per_N": {"d14": 8.3, "d15": 0.4, "d31": 0.1, "d36": 11.4}, "elastic_constants_GPa": {"C11": 54.4, "C12": 26.2, "C13": 34.3, "C33": 51.9, "C44": 30.5, "C66": 25.0, "C16": 0.9}}, "structure": {"cell": {"a": 5.716, "c": 10.312}, "sites": [["Mg", "2a", 0, 0, 0], ["In", "2b", 0, 0, 0.5], ["Al", "2c", 0, 0.5, 0.25], ["S", "8g", 0.2371, 0.2599, 0.1368]], "relaxed_in": "r²SCAN", "starting_structure": "a calculated one, made by putting other elements into a structure from the Materials Project or the Crystallography Open Database and relaxing it with the learned potential PET-OMat"}, "ground_state": {"method": "r²SCAN", "program": "dft", "energy_above_hull_meV_per_atom": 15, "magnetic_order": "none"}, "notes_on_the_results": {"notes": ["The longitudinal e is largest in size along (x, y, z) = (0.58, 0.58, 0.58), at +0.31 C/m². Of that, −0.51 comes from the electrons with the atoms held, and +0.82 from the atoms' shifts.", "A plate's most nearly longitudinal thickness vibration has a coupling k² of up to 1.8%, with the plate's normal along (x, y, z) = (0.59, 0.59, 0.56). Along it, the static permittivity with the cell held is 7.4, and the stiffness against stretching is 77 GPa. A shear thickness vibration's k² is up to 3.9%, with the normal along (x, y, z) = (0.73, 0.00, 0.69). Its motion is along (x, y, z) = (0.01, 1.00, −0.02), with an e of 0.27 C/m² in size and a stiffness at zero field of 27.6 GPa. The static permittivity along that normal is 7.4.", "In a film that its substrate holds in the plane, the transverse coefficient e₃₁,f, which is the charge on its faces for a stretch in the plane, is up to 0.29 C/m² in size, with the film's normal along c. With that normal, e₃₁,f is −0.29 C/m² for a stretch along (x, y, z) = (−0.69, 0.72, 0.00), against +0.29 for one across that. Of the −0.29, +0.47 comes from the electrons with the atoms held, and −0.76 from the atoms' shifts, to which the vibration at 405 cm⁻¹ (57% Al and 43% S, by kinetic energy) gives −0.41. The harvesting figure e₃₁,f²/ε is up to 1.2 GPa, with the normal along c, where the film's relative permittivity is 7.4.", "In size, the largest longitudinal d is 5.4 pC/N, along (x, y, z) = (0.58, 0.58, 0.58). The largest voltage coefficient g of a plate with electrodes on its faces, which is d over the free crystal's permittivity, both along its normal, is 79.3 mV m/N, along (x, y, z) = (0.58, 0.58, 0.57). The largest shear coefficient of any cut is 11.4 pC/N in size, with the field along c, and the shear in the plane normal to the field. The crystal isn't polar, so an equal pressure on all sides gives no polarisation."]}, "run_times": {"this_property": ["r²SCAN DFPT Γ-point phonons, permittivity and Born charges with their ground state (7 atoms, 4×4×4 k-mesh, further k-points of its own for the field's response): 17 s on 16 vCPUs (AMD EPYC).", "r²SCAN single point with Berry-phase polarisation, 5 runs (7 atoms, 5×5×5 k-mesh): 8 to 17 s each on 4 vCPUs (Intel Xeon), summing to 65 s.", "Together these used 8.9 vCPU-minutes."]}}